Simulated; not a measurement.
{"formula": "CaIn2P2", "space_group": "P6_3/mmc", "property": "point defect", "of": {"defect": "N on P's site"}, "method": {"name": "r²SCAN supercell at one k-point, searched from several starting structures in PBEsol, corrected for its size, and set against HSE06's band edges", "program": "VASP 6.6.1, with our DFT code for the band edges and the permittivity, and pydefect 0.10.1 for the correction", "known_error": "This sort of defect wasn't checked systematically, but donors' levels deeper than 0.1 eV were 0.4 eV from measured ones on average, and anion vacancies' 0.6 eV; formation energies were 0.5 eV off for Schottky and Frenkel pairs, nearly all in halides, and a like calculation of neutral oxygen vacancies was 0.8 eV off."}, "notes": ["Charges from +2 to −2 were calculated, in a supercell of 70 atoms whose images lie 10.7 Å apart. There, at one mean-value k-point, away from Γ, VASP relaxed 18 defect structures with PBEsol, and then, with r²SCAN, the best at each charge that the defect held. A relaxation stops, often at its first step in the second functional, once it is predicted to gain under 4 meV more in the first or 8 meV in the second, and that gain is counted. One that runs out of steps may have up to 50 meV left. The size correction (after Kumagai and Oba) uses a static permittivity of 15.9 to 19.5 by axis.", "N₂ is taken as no richer than at 1000 K and 1 bar, and all else is at 0 K."], "caution": "Some of these results are doubtful; see the notes after them.", "structure": {"cell": {"a": 4.048, "c": 17.479}, "sites": [["Ca", "2a", 0, 0, 0], ["In", "4f", "1/3", "2/3", 0.1701], ["P", "4f", "1/3", "2/3", 0.6027]], "relaxed_in": "r²SCAN", "starting_structure": "a measured one from the Crystallography Open Database"}, "values": {"host_band_gap_eV": 1.12, "stable_charges": [0, -1, -2], "transition_levels": [{"charges": "0/-1", "above_valence_band_eV": 0.99, "below_conduction_band_eV": 0.13}, {"charges": "-1/-2", "above_valence_band_eV": 1.1, "below_conduction_band_eV": 0.02}], "formation_energy_with_fermi_level_at_valence_band_top_eV": {"0": 1.4, "-1": 2.4, "-2": 3.5}, "formation_energy_with_fermi_level_in_mid_gap_eV": 1.4, "growth_for_these_energies": {"favours_the_defect": "most", "chemical_potentials_from_elements_at_0_K_eV": {"N": -1.03, "P": -0.97}, "in_equilibrium_with": ["elemental In", "solid Ca₂PN₃ from the Materials Project"]}, "unpaired_electrons": {"0": 0, "-1": 1, "-2": 0}}, "ground_state": {"method": "r²SCAN", "program": "our DFT code", "energy_above_hull_meV_per_atom": 0, "magnetic_order": "none"}, "notes_on_the_results": {"notes": ["Aligned by the mean electrostatic potential, HSE06's valence-band top lies 0.17 eV below r²SCAN's, and its conduction-band bottom 0.10 eV above r²SCAN's, whose gap is 0.84 eV with the supercell's settings. Unless it is said below, a deep level stays put while those edges move, so its depth changes by that edge's shift.", "At a charge of 0, it has 3 In at 2.36 Å and 3 Ca at 2.69 Å, where P had 3 In at 2.62 Å and 3 Ca at 2.95 Å. At a charge of −1, with one unpaired electron and 31% of the atoms' spin on one N, it has 3 In at 2.37 to 2.42 Å and 3 Ca at 2.59 to 2.64 Å, where P had 3 In at 2.62 Å and 3 Ca at 2.95 Å, and lies 0.3 Å off the site. At a charge of −2, it has 3 In at 2.26 to 2.78 Å and 3 Ca at 2.38 to 2.64 Å, where P had 3 In at 2.62 Å and 3 Ca at 2.95 Å, and lies 0.6 Å off the site.", "That near the conduction-band bottom, and at so high a charge, (−1/−2) may not lie in the gap at all, given the error of the correction for the cell's size.", "With the Fermi level at the valence-band top, the formation energy is 4.58 eV at a charge of +2 and 4.24 eV at +1. By these runs those charges are never stable, and in a larger cell the defect may not keep them.", "The level (−1/−2) lies inside r²SCAN's own conduction band, and would leave the gap if it moved with that edge to HSE06's. The charge −1 is stable by only 0.05 eV, which is within this method's error, so it may not be stable at all. An electron that might trap itself beside it wasn't sought. Only the nearest neighbours are listed, so longer bonds may be left out.", "The remaining notes are on the crystal's structure and ground state.", "At its size, the gap in r²SCAN is typically 20 to 40% too narrow, by our tests, and can be under half the real one."]}, "run_times": {"this_property": ["Our DFT code, r²SCAN single point (10 atoms, 72 k-points): 11 s on 4 vCPUs (Intel Xeon Platinum 8488C).", "Our DFT code, HSE06 single point with band energies (10 atoms, 98 k-points, bands at 3 k-points): 84 s on 16 vCPUs (AMD EPYC).", "Our DFT code, r²SCAN single point with band energies (10 atoms, 98 k-points, bands at 4 k-points): 9 s on 4 vCPUs (AMD EPYC).", "Our DFT code, r²SCAN DFPT Γ-point phonons, permittivity and Born charges with their ground state (10 atoms, 128 k-points, further k-points of its own for the field's response): 95 s on 16 vCPUs (Intel Xeon).", "pydefect, finite-size charge corrections, 18 runs: 2 to 3 s each on 4 vCPUs, summing to 37 s.", "Its runs, timed or not, include those on the perfect crystal, and any on an element, but not those behind its hull of competing phases."]}}